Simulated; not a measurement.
{"formula": "C12H16N2O4S", "space_group": "C2", "property": "effective masses", "method": {"name": "r²SCAN+rVV10 without spin–orbit coupling or phonons, as the bare bands' conductivity masses, averaged over each edge's carriers at 300 K", "program": "The DFT code and BoltzTraP2 26.3.1"}, "notes": ["A carrier's mass is the harmonic mean over directions.", "The distance to the next band is the least at one k-point, among the states within 0.1 eV of the edge.", "A density-of-states mass gives the effective density of states at 300 K, and can lie under the conductivity mass where a band isn't parabolic.", "Coordinates of k are in the reciprocal axes of the conventional cell.", "The remaining notes are on the crystal's structure and ground state.", "In a crystal of molecules, the gap in r²SCAN+rVV10 was typically 35 to 45% narrower than by G₀W₀ in our tests."], "caution": "Some of these results are doubtful; see the notes after them.", "structure": {"cell": {"a": 28.813, "b": 6.085, "c": 7.309, "beta": 94.5}, "sites": [["C", "4c", 0.0313, -0.0275, 0.3029], ["C", "4c", 0.0534, 0.1601, 0.2438], ["C", "4c", 0.0564, 0.5634, 0.838], ["C", "4c", 0.0577, 0.7984, 0.3785], ["C", "4c", 0.0758, 0.3751, 0.7671], ["C", "4c", 0.0849, 0.7368, 0.8997], ["C", "4c", 0.1017, 0.175, 0.2605], ["C", "4c", 0.1059, 0.8111, 0.3953], ["C", "4c", 0.1237, 0.3587, 0.7598], ["C", "4c", 0.1275, 0, 0.3366], ["C", "4c", 0.1329, 0.7234, 0.8906], ["C", "4c", 0.1516, 0.5337, 0.8217], ["H", "4c", -0.0063, 0.9604, 0.2903], ["H", "4c", 0.019, 0.5766, 0.8443], ["H", "4c", 0.0331, 0.2951, 0.1825], ["H", "4c", 0.0408, 0.6516, 0.4248], ["H", "4c", 0.0537, 0.2405, 0.7163], ["H", "4c", 0.0701, 0.8834, 0.9559], ["H", "4c", 0.1193, 0.32, 0.2137], ["H", "4c", 0.127, 0.6762, 0.4523], ["H", "4c", 0.1396, 0.2121, 0.7082], ["H", "4c", 0.1556, 0.8577, 0.9354], ["H", "4c", 0.1911, 0.012, 0.4933], ["H", "4c", 0.1904, 0.148, 0.2893], ["H", "4c", 0.1928, 0.8758, 0.2911], ["H", "4c", 0.2101, 0.4825, 0.68], ["H", "4c", 0.219, 0.6558, 0.8551], ["H", "4c", 0.215, 0.3921, 0.8999], ["O", "4c", 0.2118, 0.0062, 0.7071], ["O", "4c", 0.2159, 0.496, 0.4468], ["O", "4c", 0.221, 0.3137, 0.1548], ["O", "4c", 0.2207, 0.7102, 0.1694], ["N", "4c", 0.1776, 0.0112, 0.3547], ["N", "4c", 0.2016, 0.5146, 0.8128], ["S", "4c", 0.2365, 0.5079, 0.2689]], "relaxed_in": "r²SCAN+rVV10", "starting_structure": "a measured one from the Crystallography Open Database"}, "values": {"electron_mass_mₑ": 2.3, "electron_masses_by_direction_mₑ": {"along b": 1.4, "along c": 1.8, "normal to the bc plane": 13}, "electron_density_of_states_mass_mₑ": 2.1, "effective_density_of_conduction_states_at_300_K_per_cm3": 7.5e+19, "conduction_bottom_at": "zone-boundary point k = (1, 0, 0)", "distance_to_the_next_conduction_band_eV": 0.15, "hole_mass_mₑ": 21, "hole_masses_by_direction_mₑ": {"at 10° from [10−1]": 14, "at 24° from the normal to the ab plane": 24, "along b": 37}, "hole_density_of_states_mass_mₑ": 13, "effective_density_of_valence_states_at_300_K_per_cm3": 1.2e+21, "valence_top_at": "zone-boundary point k = (1, 0, 0)", "distance_to_the_next_valence_band_eV": 0.01}, "ground_state": {"method": "r²SCAN+rVV10", "program": "dft", "energy_above_hull_meV_per_atom": 148, "magnetic_order": "none"}, "notes_on_the_results": {"notes": ["The remaining notes are on the crystal's structure and ground state.", "Its volume ends 6% smaller than in the measured structure from which it began. The calculation leaves out thermal and zero-point expansion."], "on_the_method": {"known_error": "We have no test on crystals of molecules or on bands as narrow as its holes', whose masses depend strongly on the functional, and whose real carriers often hop as small polarons."}}, "run_times": {"this_property": ["r²SCAN+rVV10 single point with band energies, 5 runs (70 atoms, 25 k-points): from 44 s (bands at 31 k-points) to 5.8 min (bands at 320 k-points) on 16 vCPUs (Intel Xeon), summing to 13 min.", "BoltzTraP2, band interpolation and Boltzmann transport (70 atoms, 10 bands, 259 irreducible k-points): 3 s on 4 vCPUs (AMD EPYC).", "Together these used 3.6 vCPU-hours."]}}